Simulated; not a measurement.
{"formula": "C6H16B10", "space_group": "P-1", "property": "refractive index and optical absorption", "method": {"name": "r²SCAN+rVV10 by independent particles, moved to HSE06's gap, without excitons, local fields, phonons or spin–orbit coupling", "program": "dft", "known_error": "In our tests on three crystals of molecules or rare-gas atoms the refractive index was 6 to 9% too high, partly because their relaxed cells are denser than the measured ones."}, "notes": ["The onsets rest on HSE06's gap, which is too narrow in such crystals, and leave out excitons, which lower a real edge and so take back much of that error, or reverse it. In our two tests, that gap lay 0.3 and 0.4 eV above the measured edge of absorption.", "Coordinates of k are in the reciprocal axes of the conventional cell.", "The remaining notes are on the crystal's structure and ground state.", "In a crystal of molecules, the gap in r²SCAN+rVV10 was typically 35 to 45% narrower than by G₀W₀ in our tests."], "caution": "Some of these results are doubtful; see the notes after them.", "values": {"refractive_index_at_long_wavelengths": 1.76, "electronic_permittivity": 3.08, "refractive_index_at_589_nm": 1.78, "refractive_index_at_589_nm_by_polarisation": {"at 40° from a": 1.74, "at 58° from a": 1.77, "at 33° from b": 1.83}, "birefringence_at_long_wavelengths": 0.085, "birefringence_at_589_nm": 0.096, "abbe_number": 42, "onset_of_direct_absorption_at_1_per_μm_eV": 5.45, "onset_above_band_gap_eV": 0.08, "onset_of_direct_absorption_at_10_per_μm_eV": 5.55, "direct_absorption_at_589_nm_per_μm": 0, "efficiency_of_an_ideal_solar_cell_0.5_μm_thick_by_direct_absorption_percent": 0.0}, "structure": {"cell": {"a": 6.937, "b": 7.784, "c": 11.476, "alpha": 75.28, "beta": 85.73, "gamma": 69.1}, "sites": [["C", "2i", 0.015, 0.2699, 0.1756], ["C", "2i", 0.0514, 0.3609, 0.2511], ["C", "2i", 0.1343, 0.6571, 0.927], ["C", "2i", 0.1532, 0.0661, 0.2059], ["C", "2i", 0.217, 0.2423, 0.3455], ["C", "2i", 0.2914, 0.0463, 0.321], ["H", "2i", 0.0307, 0.4903, 0.7533], ["H", "2i", 0.0479, -0.0256, 0.6078], ["H", "2i", 0.0573, 0.1215, 0.8226], ["H", "2i", 0.055, 0.6803, 1.0107], ["H", "2i", 0.1574, 0.2378, 0.4368], ["H", "2i", 0.1656, 0.592, 0.411], ["H", "2i", 0.2206, 0.5062, 0.9388], ["H", "2i", 0.2438, 0.7323, 0.9128], ["H", "2i", 0.2546, 0.977, 0.0111], ["H", "2i", 0.3434, 0.297, 0.3384], ["H", "2i", 0.3119, 0.2447, 0.8677], ["H", "2i", 0.3289, 0.0815, 0.6442], ["H", "2i", 0.3588, 0.8199, 0.5223], ["H", "2i", 0.369, 0.5611, 0.1659], ["H", "2i", 0.3709, 0.4768, 0.6185], ["H", "2i", 0.4427, 0.18, 0.1315], ["B", "2i", 0.1026, 0.865, 0.2158], ["B", "2i", 0.1034, 0.9455, 0.3459], ["B", "2i", 0.2324, 0.7061, 0.3511], ["B", "2i", 0.29, 0.9241, 0.116], ["B", "2i", 0.3474, 0.8297, 0.4183], ["B", "2i", 0.3487, 0.6906, 0.2085], ["B", "2i", 0.4089, 0.0419, 0.1833], ["B", "2i", 0.4635, 0.1982, 0.811], ["B", "2i", 0.4655, 0.1112, 0.6815], ["B", "2i", 0.5006, 0.6682, 0.3341]], "relaxed_in": "r²SCAN+rVV10", "starting_structure": "a measured one from the Crystallography Open Database"}, "ground_state": {"method": "r²SCAN+rVV10", "program": "dft", "energy_above_hull_meV_per_atom": 102, "magnetic_order": "none"}, "notes_on_the_results": {"notes": ["Every transition is moved up by 0.87 eV, which makes the least direct gap 5.39 eV, as in HSE06. That is also its band gap, to within 0.02 eV.", "The transition across r²SCAN+rVV10's least direct gap, at the zone-boundary point k = (0.5, 0, −0.5), is forbidden or nearly so: its Kane energy 2|p|²/m is under 0.01 eV. The first transition at that point whose mean Kane energy is 1 eV or more lies 0.14 eV higher.", "Some polarisation reaches 1 per μm at 5.42 eV, but from 6.16 to 6.33 eV none does, and only at 6.45 eV do they all. The first polarisation lies at 24° from b and the last at 53° from c, 34° apart. In between, the strongest absorption falls back to 0.00 per μm, at 6.23 eV.", "Up to 12 eV, the mean ε₂, smoothed by 0.1 eV, has peaks of 1.8 at 5.7 eV, 1.4 at 7.3 eV and 5.0 at 8.5 eV.", "A weaker band lies below the main absorption, and the onset at 1 per μm may be either's.", "The remaining notes are on the crystal's structure and ground state.", "Its volume ends 8% smaller than in the measured structure from which it began. The calculation leaves out thermal and zero-point expansion."]}, "run_times": {"this_property": ["HSE06 single point with band energies (64 atoms, 12 k-points, bands at 6 k-points): 23 s on 16 vCPUs (AMD EPYC).", "r²SCAN+rVV10 single point with independent-particle optics (64 atoms, 36 k-points, 214 bands, k·p interpolation between the k-points): 54 s on 16 vCPUs (AMD EPYC).", "r²SCAN+rVV10 single point with independent-particle optics (64 atoms, 36 k-points, 1 k-point for the optics, 99 empty bands): 30 s on 16 vCPUs (AMD EPYC).", "Together these used 29 vCPU-minutes."]}}